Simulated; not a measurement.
{"title": "HCl splitting its H–Cl bond, from starts over ZnCl and O, on bare wurtzite ZnO(10-10) (after 1 HCl)", "sort": "a cation's further halogenation", "process": "chemical etching, by neutral molecules or atoms in a vacuum, with no ions, light or solvent", "equation": "*ZnCl + HCl(g) → *ZnCl–Cl + H (on 1 O), where Cl131 is shared with Zn115", "notation": "A star marks an atom that is bound to the rest of the solid, a dot a dangling bond, and (g) one molecule or atom in the gas. A cation is written with every halogen that touches it, shared ones included, and without its other anions, so that isn't its valence.", "surface": "bare wurtzite ZnO(10-10). The surface had already been through *Zn + *O + HCl(g) → *Zn–Cl + *O–H. Each earlier step gave the lowest such product that a search found, whatever its barrier.", "molecules": ["HCl, hydrogen chloride"], "series": [{"series": "A molecule parts over two of the surface's atoms (the etchant: HCl; the proton's relay: none; the earlier steps: 1 × HCl on one cation; the atoms to which its halves are drawn: a cation and O)", "what_changes": "the surface and its site", "here": "bare wurtzite ZnO(10-10); Zn and O"}, {"series": "A molecule parts over two of the surface's atoms (the etchant: HCl; the proton's relay: none; the surface: bare wurtzite ZnO(10-10); the atoms to which its halves are drawn: Zn and O; the earlier steps' gas: HCl)", "what_changes": "the number of earlier steps on that atom", "here": "1"}, {"series": "A molecule parts over two of the surface's atoms (the etchant: HX; the proton's relay: none; the surface: bare wurtzite ZnO(10-10); the earlier steps: 1 × HX on one Zn; the atoms to which its halves are drawn: Zn and O)", "what_changes": "the halogen X", "here": "Cl"}], "method": {"slab": "The slab was cut from the bulk crystal, with 4 bilayers, of which the lowest 2 are held. Its back is bare and relaxed. For this record DFT relaxed all but the 64 held atoms of the slab's 130 (Zn₆₄HO₆₄Cl), in a periodic cell of 12.90 by 10.39 Å at 90° (1.34 nm²) that is 25 Å high. The cell's sides and the held atoms' places were set beforehand, with our DFT code, another plane-wave PAW code.", "dft": "Plane-wave PAW DFT in VASP 6.6.1, with a cutoff of 500 eV, the Γ point alone, Gaussian smearing of 0.01 eV and a dipole correction. Each gas is one molecule in a box, at the same cutoff. The PAW datasets are VASP's Cl_h, H_GW, O_GW_new and Zn_GW, whose projectors are applied in real space on slabs. Structures were converged on r²SCAN+rVV10's own forces, to 0.03 eV/Å unless a doubt says otherwise, by our optimiser, in which a learned potential only chooses the next point. Each energy is then a single point from a fresh start, with its total moment held at a whole number. Where a closed shell on a slab had orbitals that polarise easily, or a narrow gap, a start with opposed moments was tried too, and a triplet if that won, if the gap was narrow or, in r²SCAN+rVV10, if one atom had filled and empty levels close together. A molecule with a small gap was tried at other total moments. Other methods began from r²SCAN+rVV10's moments, and on a slab kept an open shell's total. The lowest state is given, and that search can miss a lower one. The values in HSE06-D3(BJ), rev-vdW-DF2 and RPBE are such single points on r²SCAN+rVV10's structures, and not those methods' own minima or saddles. RPBE has no dispersion term, so can put a state that dispersion binds, as it does a large adsorbed molecule, far too high. Short launches in RPBE start each run, seed its spins, and print the charges of r²SCAN+rVV10's orbitals, which they then hold still. Their energies and forces, of which VASP can warn, aren't used. HSE06's exact exchange is on VASP's coarser grid (PRECFOCK = Fast), which by an estimate puts about 1% of such cases off by 0.02 to 0.05 eV, or over 10% of a small value.", "search": "Paths were searched with the potential PET-MAD (PET-MAD-S 1.6, learned from r²SCAN without spin), with D3(BJ) added. From 5 choices of reacting atoms it relaxed 80 poses with the bonds half made, tried to climb from 9 of them to saddles, and drove the bonds from 10 other starts, and found 8 paths, repeats included. The choices were of these sorts: over two bonded atoms; over two atoms that aren't bonded. One of the lowest paths was then tried in DFT. A lower path, or another reaction altogether, may exist. Any barrier between the gas and the path's start wasn't searched for in DFT. Beside those counts, a second search from 28 new starts, with another learned potential, offered DFT one further path.", "zero_point_terms": "They are harmonic, from the vibrations of 12 atoms at and around the reacting bonds, with all the others held. DFT's are from central differences of 0.03 Å, which soften the turning of an X–H, so that a free H₂'s or HF's reads up to about 200i cm⁻¹. "}, "known_errors": ["This sort of step hasn't been checked against measurements. Where 17 saddles from the same search were set against experiments, mostly for small molecules on silicon and metals, r²SCAN+rVV10's energy from the gas was off by 0.38 eV on average (70% of their mean size), and too low in 16. These checks, and any counts of repeated searches, are from calculations in our DFT code, another code. The quickest 26 of 28 steps that were searched afresh in both codes had the same sort of outcome, though in one a search found only a part of the path. Their r²SCAN+rVV10 barriers and other energies differed by a mean 0.018 eV (under 2%), and by at most 0.05 eV but for two reaction energies (0.13 and 0.28 eV), whose searches probably found different products. The other 2 weren't compared.", "In a random 44 steps with a whole barrier, a harder search from another seed moved that by a mean 0.04 eV (3%), and lowered no highest saddle by over 0.05 eV, but in two it found only a barrier 0.3 or 0.5 eV (5 or 48%) higher. Of eight with a partial or stray path, it lowered one by 1.05 eV (75% of those barriers' mean). Of 11 with no barrier, it gave a saddle in one. ", "Energies are electronic ones, extrapolated to no smearing, with no zero-point, thermal or entropy terms and no spin–orbit coupling. They hold for this slab and coverage, and the slab's size wasn't varied for this case.", "A surface that earlier steps prepared may not be in its lowest form. "], "reacting_bonds": {"mechanism_searched": "The molecule's Cl goes to Zn. Its H is drawn towards O, but may end elsewhere.", "site_and_mechanism": "over two atoms that aren't bonded", "bonds_to_form": ["Zn113–Cl131"], "bonds_to_break": ["Cl131–H132"], "pairs_that_the_search_drew_together": ["O123–H132"]}, "outcome": "No barrier was found along this path. DFT followed it downhill to the reacted state. It starts 0.27 eV below the reactants apart, with the gas's nearest atom 2.8 Å from one of the surface's.", "values": [{"quantity": "barrier from the path's start to its end", "definition": "No saddle was found, in r²SCAN+rVV10. The other methods didn't test that.", "eV": {"r²SCAN+rVV10": 0.0}}, {"quantity": "reaction energy", "definition": "The energy of the path's end less that of the reactants apart. It's negative where the step releases energy. The product is the minimum in which this path ends, and may not be the lowest.", "eV": {"r²SCAN+rVV10": -2.04, "HSE06-D3(BJ)": -2.04, "rev-vdW-DF2": -1.81, "RPBE": -1.44}, "agreement": "The slab's 3 methods with dispersion agree on the sign, and span 0.23 eV, or 11% of r²SCAN+rVV10's value. RPBE, without dispersion, has the same sign as r²SCAN+rVV10.", "zero_point_term_to_add_eV": {"r²SCAN+rVV10": 0.14}}], "notes": ["A separate search over sites and conformers found no product of this equation alone that lies more than 0.05 eV below this path's."], "states": {"about": "All of these are r²SCAN+rVV10's, unless a key names another method. An atom's number is its place in the cell, and a bonded neighbour is any atom within about 1.3 times the sum of the covalent radii, which at a saddle can be a mere contact. Energies count from the surface before the step, with any arriving gas far away. Stiff vibrations are the harmonic ones above 1300 cm⁻¹, of the atoms around the reacting bonds alone. A slab's gap and edges are those of the whole thin slab at its k-points, surface states and underside included, so they aren't the material's own. Where a molecule has no bound empty level, its LUMO is a state of its box. The dipole is the whole cell's, and is positive where its positive end is on top. Bader's charges are from VASP's smooth valence density, in basins that critic2 found, and in tests lay up to 0.23 e from those of our DFT code (about 6% of Si's, and 10% of H's). ", "in_order": [{"state": "the surface before the step", "is": "a minimum", "stiff_vibrations_per_cm": [3745], "bonded_neighbours_Å": {"Zn113": "O107 1.94, O105 1.95, O121 2.08, Cl129 2.29", "O123": "Zn115 1.86, Zn99 1.89, Zn101 1.93"}, "bader_charges_e": {"Zn113": 1.26, "O123": -1.22}, "gap_eV": {"r²SCAN+rVV10": 1.25, "HSE06-D3(BJ)": 2.54}, "band_edges_from_the_vacuum_eV": {"r²SCAN+rVV10": {"highest_filled": -6.03, "lowest_empty": -4.78}, "HSE06-D3(BJ)": {"highest_filled": -6.87, "lowest_empty": -4.33}}, "dipole_e_Å": -0.1}, {"state": "the arriving gas", "is": "a molecule of HCl", "lengths_Å": {"Cl131–H132": 1.28}, "stiff_vibrations_per_cm": [2979], "bonded_neighbours_Å": {"Cl131": "H132 1.28", "H132": "Cl131 1.28"}, "bader_charges_e": {"Cl131": -0.3, "H132": 0.3}, "homo_lumo_gap_eV": {"r²SCAN+rVV10": 7.79, "HSE06-D3(BJ)": 8.3}}, {"state": "the path's start", "is": "no minimum, but the point from which DFT's free relaxation began, as the potential's search placed it", "energy_eV": -0.27, "lengths_Å": {"Zn113–Cl131": 3.65, "Cl131–H132": 1.28, "O123–H132": 3.13}}, {"state": "the path's end", "is": "a minimum", "energy_eV": -2.04, "lengths_Å": {"Zn113–Cl131": 2.67, "Cl131–H132": 2.81, "O123–H132": 0.97}, "stiff_vibrations_per_cm": [3737, 3748], "bonded_neighbours_Å": {"Zn113": "O107 2.00, O105 2.02, O121 2.13, Cl129 2.35, Cl131 2.67", "O123": "H132 0.97, Zn99 1.99, Zn101 2.02, Zn115 2.11", "Cl131": "Zn115 2.24, Zn113 2.67", "H132": "O123 0.97"}, "bader_charges_e": {"Zn113": 1.28, "O123": -1.31, "Cl131": -0.64, "H132": 0.66, "sum over the atoms from the gas": 0.03}, "gap_eV": {"r²SCAN+rVV10": 1.27, "HSE06-D3(BJ)": 2.55}, "dipole_e_Å": -0.28, "other_bonds_since_the_reactants": "Zn115–Cl131 formed"}]}, "structures": {"about": "Positions in Å of the reacting groups and the atoms that hold them, with the vacuum along +z. The minima and saddles are r²SCAN+rVV10's. The slab is periodic in its plane, so two bonded atoms may be printed a cell apart.", "the path's start": "Zn99 3.30 5.16 14.45; Zn101 6.44 5.16 14.54; O105 -0.01 1.95 14.22; O107 3.16 2.00 14.47; Zn113 1.49 2.42 15.38; Zn115 4.83 2.74 15.05; O121 1.61 4.49 15.33; O123 4.82 4.56 15.41; Cl129 0.07 2.19 17.18; Cl131 2.94 3.62 18.51; H132 4.09 4.20 18.43", "the path's end": "Zn99 3.19 5.14 14.37; Zn101 6.56 5.19 14.42; O105 0.06 1.98 14.30; O107 3.14 2.02 14.35; Zn113 1.59 2.36 15.57; Zn115 4.75 2.45 15.38; O121 1.62 4.48 15.36; O123 4.85 4.55 15.30; Cl129 -0.05 2.20 17.24; Cl131 3.61 2.43 17.31; H132 4.82 4.74 16.25"}, "run_times": ["search for the lowest product with the learned potential PET-MAD and D3(BJ), 2 runs (130 to 132 atoms): 184 to 259 s each on 16 vCPUs (AMD EPYC, Intel Xeon).", "r²SCAN+rVV10 relaxation in VASP, with the learned potential PET-MAD choosing the steps, 6 runs (128 to 132 atoms): 683 to 4,026 s each on 32 vCPUs (AMD EPYC, Intel Xeon).", "r²SCAN+rVV10 single point in VASP, after a rough start in RPBE, 8 runs (128 to 132 atoms): 550 to 981 s each on 32 vCPUs (AMD EPYC, Intel Xeon).", "r²SCAN+rVV10 relaxation of a molecule in VASP, with the learned potential PET-MAD choosing the steps (2 atoms): 57 s on 8 vCPUs (AMD EPYC).", "r²SCAN+rVV10 single point of a molecule in VASP, after a rough start in RPBE (2 atoms): 91 s on 8 vCPUs (AMD EPYC).", "relaxations with the learned potential PET-MAD and D3(BJ) (130 atoms): 76 s on 8 vCPUs (Intel Xeon).", "search for the step's paths with the learned potential PET-MAD and D3(BJ) (132 atoms): 1,179 s on 16 vCPUs (AMD EPYC).", "starts for a second search with the learned potential PET-MAD and D3(BJ) (132 atoms): 154 s on 8 vCPUs (Intel Xeon).", "searches for saddles and their ends with a learned potential, and not DFT (132 atoms): 27 s on one shared H100.", "single points on a second search's paths with the learned potential PET-MAD and D3(BJ) (132 atoms): 62 s on 4 vCPUs (AMD EPYC).", "r²SCAN+rVV10 search for saddles and their ends in VASP, with the learned potential PET-MAD choosing the steps (132 atoms): 3,218 s on 32 vCPUs (AMD EPYC).", "rev-vdW-DF2 single point of a molecule in VASP, after a rough start in RPBE (2 atoms): 48 s on 8 vCPUs (AMD EPYC).", "RPBE single point of a molecule in VASP, after a rough start in RPBE (2 atoms): 26 s on 8 vCPUs (AMD EPYC).", "HSE06-D3(BJ) single point of a molecule in VASP, after a rough start in RPBE (2 atoms): 37 s on 8 vCPUs (AMD EPYC).", "rev-vdW-DF2 single point in VASP, after a rough start in RPBE, 2 runs (130 to 132 atoms): 831 to 925 s each on 16 vCPUs (Intel Xeon).", "RPBE single point in VASP, after a rough start in RPBE, 2 runs (130 to 132 atoms): 613 to 621 s each on 16 vCPUs (AMD EPYC, Intel Xeon).", "HSE06-D3(BJ) single point in VASP, after a rough start in RPBE, 2 runs (130 to 132 atoms): 1,611 to 1,718 s each on 32 vCPUs (AMD EPYC, Intel Xeon).", "r²SCAN+rVV10 force constants by finite differences in VASP, 2 runs (130 to 132 atoms): 13,714 to 15,607 s each on 32 vCPUs (Intel Xeon).", "r²SCAN+rVV10 force constants by finite differences in VASP (2 atoms): 359 s on 8 vCPUs (AMD EPYC)."]}